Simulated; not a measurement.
{"formula": "Rb3V5O14", "space_group": "P31m", "property": "Pockels effect", "method": {"name": "r²SCAN perturbation theory for χ⁽²⁾, the Raman tensors, the Born charges and the vibrations at Γ, in a clamped cell at 0 K and at low optical frequency", "program": "The DFT code, with our own scripts for combining those by Veithen, Gonze and Ghosez's formula", "known_error": "In our tests on ten bulk crystals with gaps over 1.5 eV in r²SCAN, a main entry was typically 16% from the measured one and 0.6 to 1.3 times it, but three or four times off against films of AlN and GaN, and other entries were rougher."}, "notes": ["r is in Voigt's notation, with x along a and z along c. Symmetry gives the entries that aren't listed, and all change sign in the inverted crystal.", "Each largest value is over all polarisations of the light and directions of the field. The field's sense, which isn't given, is the one that makes r positive, and its parts' signs follow that.", "A field E changes the refractive index n by −n³rE/2.", "A direction in square brackets is a lattice vector's.", "The remaining notes are on the crystal's structure and ground state.", "In our tests on thirteen oxides of pentavalent V, the gap in r²SCAN was from 13% narrower than the measured one to 30% wider, and more often wider."], "values": {"largest_r_pm_per_V": 16.0, "largest_n3r_pm_per_V": 117, "largest_n3r_over_the_permittivity_along_the_field_pm_per_V": 8.45, "of_the_largest_r": {"light_polarised": "at θ = 48° from z and φ = 60° from x", "field": "at θ = 85° from z and φ = 60° from x", "electrons_part_pm_per_V": 4.09, "ions_part_pm_per_V": 11.9, "clamped_permittivity_along_the_field": 23.3, "vibrations_that_give_most": [{"frequency_cm-1": 306, "part_pm_per_V": 2.88, "kinetic_energy": "63% on O and 37% on V"}, {"frequency_cm-1": 221, "part_pm_per_V": 2.33, "kinetic_energy": "78% on O and 22% on V"}]}, "of_the_largest_n3r": {"light_polarised": "along [1 0 −1]", "field": "at θ = 81° from z and φ = 180° from x", "refractive_index": 1.977, "r_pm_per_V": 15.1, "electrons_part_pm_per_V": 4.0, "ions_part_pm_per_V": 11.1, "vibrations_that_give_most": [{"frequency_cm-1": 306, "part_pm_per_V": 2.71, "kinetic_energy": "63% on O and 37% on V"}, {"frequency_cm-1": 221, "part_pm_per_V": 2.25, "kinetic_energy": "78% on O and 22% on V"}]}, "of_the_largest_n3r_over_the_permittivity": {"light_polarised": "at θ = 71° from z and φ = 60° from x", "field": "at θ = 17° from z and φ = 60° from x", "refractive_index": 2.087, "r_pm_per_V": 6.38, "electrons_part_pm_per_V": 2.63, "ions_part_pm_per_V": 3.75, "clamped_permittivity_along_the_field": 6.86, "vibrations_that_give_most": [{"frequency_cm-1": 306, "part_pm_per_V": 0.62, "kinetic_energy": "63% on O and 37% on V"}, {"frequency_cm-1": 221, "part_pm_per_V": 0.55, "kinetic_energy": "78% on O and 22% on V"}]}, "r_pm_per_V": {"r51": 14.7, "r13": 3.81, "r11": -2.35, "r33": -1.45}, "electrons_parts_pm_per_V": {"r51": 3.52, "r13": 2.08, "r11": -0.94, "r33": -0.39}, "ions_parts_pm_per_V": {"r51": 11.2, "r13": 1.72, "r11": -1.41, "r33": -1.06}, "refractive_indices_for_light_polarised": {"across c": 2.158, "along c": 1.661}}, "structure": {"cell": {"a": 8.657, "c": 5.373}, "sites": [["Rb", "3c", 0.3855, 0, 0], ["V", "2b", "1/3", "2/3", 0.4774], ["V", "3c", 0.7701, 0, 0.4939], ["O", "2b", "1/3", "2/3", 0.7801], ["O", "3c", 0.1676, 0, 0.4336], ["O", "3c", 0.7461, 0, 0.789], ["O", "6d", 0.1688, 0.7081, 0.3667]], "relaxed_in": "r²SCAN", "starting_structure": "a measured one from the Crystallography Open Database"}, "ground_state": {"method": "r²SCAN", "program": "dft", "energy_above_hull_meV_per_atom": 0, "magnetic_order": "none"}, "notes_on_the_results": {"notes": ["The electrons' response keeps r²SCAN's own gap, which is about 2.5 eV on its k-mesh, though a mesh can miss the band edges. The cell is clamped, as above its acoustic resonances, so the part that a piezoelectric strain adds is left out."]}, "run_times": {"this_property": ["r²SCAN DFPT Raman tensors and χ⁽²⁾ with their ground state (22 atoms, 45 k-points, further k-points of its own for the field's response): 2.4 min on 16 vCPUs (Intel Xeon).", "r²SCAN DFPT Γ-point phonons, permittivity and Born charges with their ground state (22 atoms, 80 k-points, further k-points of its own for the field's response): 66 s on 16 vCPUs (AMD EPYC).", "Together these used 56 vCPU-minutes."]}}